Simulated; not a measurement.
{"material": "Cd(0001) on Al₂O₃(11−20) (corundum structure)", "family": "metal films on oxides and halides", "design": {"metal": "Cd(0001)", "substrate": "Al2O3(11-20)"}, "interface": "Cd(0001) on Al₂O₃(11−20) (corundum structure)", "metal_structure": "hcp", "model": "A clean film on a clean face, at 0 K. It is strained to a common cell with at least six of its atoms to a layer, and never to a smaller one or a multiple of that, even where the two lattices match, so it usually meets the face at many different sites. The work of adhesion is the work to part them, or twice the metal's surface energy if that is less. The contact angle follows from it by the Young–Dupré equation.", "method": "r²SCAN+rVV10 with PAW at 450 eV, in the DFT code. The learned potential PET-MAD searched for the face's reconstruction and the film's placing, and DFT relaxed the lowest that it found, with the ceramic's lower half held and the film's outer layers rigid. There is no dipole correction. Each material's crystal and surface energy, and an insulator's band edges, were calculated once beforehand, and aren't among this design's timed runs.", "check_against_measurements": {"summary": "The work of adhesion was compared with published wetting, mostly read at second hand (Harding 1970, Ogino 1973, Li 1992, Gladkikh 2015, and others). Nearly all is of liquid drops, whose works were divided by 0.78, the median ratio of the liquids' measured tensions to the calculated surface energies. On 46 pairs, changes were 0.73 J/m² off, against 0.84 for predicting none, but changes of substrate alone were no better than predicting none, and Fe, Co and Ni on silica came out about 1 J/m² too low. So the least change is supported only for a change of metal. A single contact angle, fitted to all pairs, does better, at 0.60. Pairs that reacted in the laboratory were left out, though some are allowed here, such as Ti on MgO. The angle was not scored, and the height and the barrier are unchecked. Three pairs that were found later, on Y₂O₃ and BaTiO₃, were missed by 0.4 to 0.6 J/m², and leave those figures nearly as they are. Only 16 of the listed crystals were compared, so the rest are unchecked, as are films of Sb, Bi and compounds.", "properties": {"work of adhesion": {"bar": "missed, with an error in a change of 0.73 J/m² where at most 0.45 was allowed, and 73% of signs right where 80% were needed", "least_change_taken_as_resolved": "0.8 J/m²"}}, "failed": {"a work of adhesion's change between two substrates": "an error in a change of 0.68 J/m², against a bar of 0.45 and 0.60 for predicting no change"}}, "work_of_adhesion_J_per_m2": 0.59, "work_to_part_J_per_m2": 0.59, "work_to_part_before_sides_relax_J_per_m2": 0.64, "work_to_part_by_PET_MAD_J_per_m2": 0.28, "given_back_as_sides_relax_J_per_m2": {"film": 0.01, "ceramic": 0.04}, "contact_angle_degrees": 74, "metal_surface_energy_J_per_m2": 0.46, "ceramic_surface_energy_mean_of_both_faces_J_per_m2": 2.51, "first_layer_above_highest_ceramic_atom_angstrom": 2.44, "first_layer_to_nearest_ceramic_atom": {"Cd–O": {"least_angstrom": 2.39, "mean_angstrom": 2.91, "film_atoms": 9, "film_atoms_near_the_least": 2, "near_means_within_angstrom": 0.35}, "Cd–Al": {"least_angstrom": 3.45, "mean_angstrom": 3.66, "film_atoms": 9, "film_atoms_near_the_least": 7, "near_means_within_angstrom": 0.35}}, "in_the_top_angstrom_of_a_cell_of_the_bare_face": "3 O and 4 Al", "area_angstrom2": 71.2, "film_principal_strains": [0.0671, -0.0292], "angle_as_laid_between_film_shortest_in_plane_bond_and_face_shortest_repeat_degrees": 29.9, "k_mesh": [5, 2, 1], "electron_barrier_with_HSE06_edges_eV": 2.46, "ceramic_HSE06_gap_on_its_mesh_eV": 8.16, "barrier_range_over_the_middle_atoms_eV": 0.33, "barrier_definition": "The bulk's HSE06 conduction edge, lined up on the electrostatic potential at the slab's middle atoms, less the slab's r²SCAN+rVV10 Fermi level. The range is the span of those atoms' line-ups. That span is between single sites of a thin, relaxed slab, and isn't the mean's error. In 173 test designs the innermost atoms alone moved the mean by at most about 0.25 eV.", "bulk_HSE06_and_r2SCAN_edges_seconds_on_16_CPUs": 27, "structure_relaxed_by_PET_MAD": {"cell_angstrom": [[0.521, 5.094, 0.0], [-13.972, 0.0, 0.0], [0.0, 0.0, 31.223]], "elements": ["O", "O", "O", "O", "O", "O", "Al", "Al", "Al", "Al", "Al", "Al", "Al", "Al", "O", "O", "O", "O", "O", "O", "O", "O", "O", "O", "O", "O", "Al", "Al", "Al", "Al", "Al", "Al", "Al", "Al", "O", "O", "O", "O", "O", "O", "O", "O", "O", "O", "O", "O", "Al", "Al", "Al", "Al", "Al", "Al", "Al", "Al", "O", "O", "O", "O", "O", "O", "O", "O", "O", "O", "O", "O", "Al", "Al", "Al", "Al", "Al", "Al", "Al", "Al", "O", "O", "O", "O", "O", "O", "Cd", "Cd", "Cd", "Cd", "Cd", "Cd", "Cd", "Cd", "Cd", "Cd", "Cd", "Cd", "Cd", "Cd", "Cd", "Cd", "Cd", "Cd", "Cd", "Cd", "Cd", "Cd", "Cd", "Cd", "Cd", "Cd", "Cd", "Cd", "Cd", "Cd", "Cd", "Cd", "Cd", "Cd", "Cd", "Cd"], "positions_angstrom": [[-1.228, 5.091, 5.5], [-8.213, 5.091, 5.5], [-4.003, 1.808, 5.752], [-10.989, 1.808, 5.752], [-5.955, 3.285, 5.753], [-12.941, 3.285, 5.753], [-2.392, 1.327, 6.387], [-9.378, 1.327, 6.387], [-0.582, 3.762, 6.388], [-7.568, 3.762, 6.388], [-4.218, 3.486, 6.476], [-11.204, 3.486, 6.476], [-5.741, 1.606, 6.475], [-12.727, 1.606, 6.475], [-0.517, 1.777, 7.044], [-7.503, 1.777, 7.044], [-2.457, 3.316, 7.046], [-9.443, 3.316, 7.046], [-4.719, 5.094, 7.277], [-11.705, 5.094, 7.277], [-4.98, 2.546, 7.971], [-11.966, 2.546, 7.971], [-0.229, 4.333, 8.097], [-7.215, 4.333, 8.097], [-2.744, 0.761, 8.097], [-9.729, 0.761, 8.097], [-5.553, 4.073, 8.82], [-12.538, 4.073, 8.82], [-4.406, 1.021, 8.821], [-11.392, 1.021, 8.821], [-0.939, 1.064, 8.76], [-7.925, 1.064, 8.76], [-2.034, 4.03, 8.76], [-9.02, 4.03, 8.76], [-6.23, 0.78, 9.521], [-13.216, 0.78, 9.521], [-3.728, 4.314, 9.521], [-10.714, 4.314, 9.521], [-1.486, 2.547, 9.713], [-8.472, 2.547, 9.713], [-1.748, 0.002, 10.302], [-8.732, -0.002, 10.301], [-3.994, 1.759, 10.506], [-10.982, 1.76, 10.504], [-5.965, 3.336, 10.506], [-12.949, 3.334, 10.503], [-2.292, 1.493, 11.209], [-9.285, 1.486, 11.208], [-0.675, 3.609, 11.207], [-7.668, 3.601, 11.208], [-4.146, 3.578, 11.151], [-11.131, 3.579, 11.151], [-5.814, 1.518, 11.151], [-12.801, 1.517, 11.15], [-0.491, 1.788, 11.902], [-7.476, 1.782, 11.902], [-2.483, 3.313, 11.901], [-9.468, 3.308, 11.902], [-4.719, 5.095, 12.047], [-11.705, 5.096, 12.046], [-4.981, 2.548, 12.766], [-11.965, 2.549, 12.769], [-0.265, 4.319, 12.954], [-7.258, 4.304, 12.987], [-2.702, 0.791, 12.987], [-9.694, 0.778, 12.954], [-5.477, 4.144, 13.527], [-12.468, 4.145, 13.527], [-4.481, 0.955, 13.531], [-11.462, 0.953, 13.524], [-0.854, 1.201, 13.59], [-7.848, 1.175, 13.58], [-2.112, 3.922, 13.577], [-9.108, 3.896, 13.59], [-6.235, 0.729, 14.267], [-13.228, 0.72, 14.271], [-3.726, 4.368, 14.266], [-10.705, 4.38, 14.269], [-1.466, 2.575, 14.51], [-8.497, 2.522, 14.511], [-2.847, 0.845, 17.452], [-1.029, 3.048, 16.874], [-5.892, 1.475, 17.321], [-4.09, 3.689, 17.288], [-8.933, 2.091, 16.882], [-7.17, 4.339, 17.462], [-11.984, 2.59, 17.434], [-10.7, -0.188, 17.4], [-13.773, 0.255, 17.333], [-4.462, 2.188, 20.216], [-2.659, 4.433, 20.163], [-7.521, 2.74, 20.112], [-5.716, 5.013, 20.168], [-10.544, 3.305, 20.162], [-9.295, 0.494, 20.201], [-13.618, 3.878, 20.204], [-12.354, 1.05, 20.156], [-1.409, 1.626, 20.081], [-2.898, 0.954, 22.938], [-1.115, 3.218, 22.938], [-5.945, 1.52, 22.938], [-4.162, 3.784, 22.938], [-8.992, 2.086, 22.938], [-7.208, 4.35, 22.938], [-12.039, 2.652, 22.938], [-10.776, -0.178, 22.938], [-13.823, 0.388, 22.938], [-4.335, 2.086, 25.723], [-2.551, 4.35, 25.723], [-7.382, 2.652, 25.723], [-5.598, 4.916, 25.723], [-10.429, 3.218, 25.723], [-9.166, 0.388, 25.723], [-13.476, 3.784, 25.723], [-12.213, 0.954, 25.723], [-1.288, 1.52, 25.723]]}, "structure_relaxed_by_DFT": {"cell_angstrom": [[0.521, 5.094, 0.0], [-13.972, 0.0, 0.0], [0.0, 0.0, 31.223]], "elements": ["O", "O", "O", "O", "O", "O", "Al", "Al", "Al", "Al", "Al", "Al", "Al", "Al", "O", "O", "O", "O", "O", "O", "O", "O", "O", "O", "O", "O", "Al", "Al", "Al", "Al", "Al", "Al", "Al", "Al", "O", "O", "O", "O", "O", "O", "O", "O", "O", "O", "O", "O", "Al", "Al", "Al", "Al", "Al", "Al", "Al", "Al", "O", "O", "O", "O", "O", "O", "O", "O", "O", "O", "O", "O", "Al", "Al", "Al", "Al", "Al", "Al", "Al", "Al", "O", "O", "O", "O", "O", "O", "Cd", "Cd", "Cd", "Cd", "Cd", "Cd", "Cd", "Cd", "Cd", "Cd", "Cd", "Cd", "Cd", "Cd", "Cd", "Cd", "Cd", "Cd", "Cd", "Cd", "Cd", "Cd", "Cd", "Cd", "Cd", "Cd", "Cd", "Cd", "Cd", "Cd", "Cd", "Cd", "Cd", "Cd", "Cd", "Cd"], "positions_angstrom": [[-1.228, 5.091, 5.5], [-8.213, 5.091, 5.5], [-4.003, 1.808, 5.752], [-10.989, 1.808, 5.752], [-5.955, 3.285, 5.753], [-12.941, 3.285, 5.753], [-2.392, 1.327, 6.387], [-9.378, 1.327, 6.387], [-0.582, 3.762, 6.388], [-7.568, 3.762, 6.388], [-4.218, 3.486, 6.476], [-11.204, 3.486, 6.476], [-5.741, 1.606, 6.475], [-12.727, 1.606, 6.475], [-0.517, 1.777, 7.044], [-7.503, 1.777, 7.044], [-2.457, 3.316, 7.046], [-9.443, 3.316, 7.046], [-4.719, 5.094, 7.277], [-11.705, 5.094, 7.277], [-4.98, 2.546, 7.971], [-11.966, 2.546, 7.971], [-0.229, 4.333, 8.097], [-7.215, 4.333, 8.097], [-2.744, 0.761, 8.097], [-9.729, 0.761, 8.097], [-5.553, 4.073, 8.82], [-12.538, 4.073, 8.82], [-4.406, 1.021, 8.821], [-11.392, 1.021, 8.821], [-0.939, 1.064, 8.76], [-7.925, 1.064, 8.76], [-2.034, 4.03, 8.76], [-9.02, 4.03, 8.76], [-6.23, 0.78, 9.521], [-13.216, 0.78, 9.521], [-3.728, 4.314, 9.521], [-10.714, 4.314, 9.521], [-1.486, 2.547, 9.713], [-8.472, 2.547, 9.713], [-1.746, -0.0, 10.279], [-8.732, -0.002, 10.279], [-3.988, 1.761, 10.479], [-10.976, 1.761, 10.481], [-5.968, 3.332, 10.479], [-12.952, 3.331, 10.481], [-2.294, 1.488, 11.214], [-9.285, 1.483, 11.216], [-0.671, 3.608, 11.214], [-7.662, 3.604, 11.214], [-4.151, 3.577, 11.167], [-11.137, 3.579, 11.171], [-5.804, 1.515, 11.168], [-12.789, 1.512, 11.172], [-0.49, 1.782, 11.88], [-7.476, 1.78, 11.877], [-2.478, 3.31, 11.877], [-9.464, 3.308, 11.882], [-4.716, 5.093, 12.028], [-11.703, 5.091, 12.037], [-4.977, 2.545, 12.709], [-11.964, 2.542, 12.721], [-0.258, 4.324, 12.924], [-7.243, 4.317, 12.94], [-2.71, 0.775, 12.939], [-9.696, 0.766, 12.927], [-5.477, 4.124, 13.55], [-12.467, 4.118, 13.562], [-4.474, 0.965, 13.55], [-11.457, 0.962, 13.56], [-0.859, 1.174, 13.573], [-7.844, 1.162, 13.564], [-2.103, 3.925, 13.563], [-9.092, 3.909, 13.578], [-6.222, 0.737, 14.224], [-13.225, 0.716, 14.238], [-3.724, 4.352, 14.221], [-10.7, 4.364, 14.237], [-1.466, 2.56, 14.448], [-8.476, 2.526, 14.451], [-2.734, 0.763, 16.991], [-0.914, 3.034, 16.725], [-5.786, 1.399, 16.891], [-4.008, 3.613, 16.871], [-8.865, 1.987, 16.755], [-7.072, 4.266, 16.999], [-11.884, 2.52, 16.916], [-10.629, -0.269, 16.956], [-13.668, 0.216, 16.934], [-4.558, 2.247, 19.717], [-2.776, 4.514, 19.663], [-7.62, 2.81, 19.583], [-5.817, 5.072, 19.662], [-10.662, 3.386, 19.634], [-9.394, 0.563, 19.718], [-13.715, 3.956, 19.7], [-12.444, 1.13, 19.639], [-1.513, 1.704, 19.589], [-2.916, 0.968, 22.346], [-1.132, 3.232, 22.346], [-5.963, 1.534, 22.346], [-4.179, 3.798, 22.346], [-9.01, 2.1, 22.346], [-7.226, 4.364, 22.346], [-12.057, 2.666, 22.346], [-10.794, -0.164, 22.346], [-13.841, 0.402, 22.346], [-4.353, 2.1, 25.132], [-2.569, 4.364, 25.132], [-7.4, 2.666, 25.132], [-5.616, 4.93, 25.132], [-10.447, 3.232, 25.132], [-9.184, 0.402, 25.132], [-13.494, 3.798, 25.132], [-12.231, 0.968, 25.132], [-1.306, 1.534, 25.132]]}, "run_times": ["search of a film's placings with PET-MAD (116 atoms): 132 s on 16 vCPUs (AMD EPYC).", "r²SCAN+rVV10 relaxation of a slab, 5 runs (36 to 116 atoms): 54 to 600 s each on 16 vCPUs (AMD EPYC).", "r²SCAN+rVV10 levels of a slab (116 atoms): 222 s on 16 vCPUs (AMD EPYC)."]}